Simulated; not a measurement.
{"subject": "A step of wet etching: the Ge–N bond of GeF₃–NH₂, attacked in water by H₂O₂, keeping its O–O bond, with 3 further water molecules", "context": "The cluster is a free molecule that stands for one site of the oxidised surface of a nitride of Ge, with no lattice to hold it. The etchant is met in peroxide baths. Clusters and etchants are crossed systematically, so this needn't be a workable etch, and one step's rate isn't a film's etch rate.", "cluster_smiles": "[F][Ge:1]([F])([F])[NH2:2]", "etchant_smiles": "[OH:3]O", "numbered_atoms": "1 is the centre, 2 leaves it, and 3 or an atom like it attacks. Protons on N, O, S and halogens are free to move, so the names are of the starting forms.", "total_charge": 0, "method": {"search": "A learned potential (OrbMol-v2), with a correction for the solvent that we fitted to DFT, searched at random for the complexes, intermediates and saddles, with protons passing directly or by way of the other molecules. It kept only paths on which the named etchant breaks the named bond, though a water may bind the centre too, and which leave the cluster's other bonds whole. So an attack by another of the molecules, on another bond or on a capping group may be faster. Most of that search ran on a quicker network that we taught to copy the potential, which then refined the lowest. All structures are closed shells, so no path by way of radicals, or of the solid's own electrons and holes, was searched.", "structures_and_vibrations": "B3LYP-D4 in PySCF, in a C-PCM continuum of water with SMD's radii (but at least 2 Å for metals), then converged the lowest candidates, followed each saddle downhill to both its ends by relaxations in short steps, and gave the vibrations, by differences of its forces. Its basis is def2-SVP on H to F, and def2-TZVP on heavier atoms without the main groups' f functions, with diffuse functions on N, chalcogens and halogens. Every structure, vibration and energy here is from DFT or beyond. ", "energies": "Final energies are single points by PySCF, in the def2-TZVPD basis with density fitting, in SMD's continuum of water at 25 °C, with SMD18's radii for Br and I and at least 2 Å for each metal. Elements past Kr have def2's scalar-relativistic core potentials, and there is no other relativity, no spin–orbit coupling and no counterpoise correction. The second continuum is C-PCM, with 1.2 times the van der Waals radii (1.32 Å for H, and at least 2.4 Å for metals) and no surface tensions. The values in a vacuum are on the same structures. There most ions with two or more negative charges don't bind their last electrons, which only the basis holds in. CCSD(T) is a composite estimate of its basis limit in a vacuum, with ωB97M-V's solvation energy added: Hartree–Fock in quadruple zeta, MP2's correlation extrapolated from triple and quadruple zeta (both by PySCF), and Psi4's DLPNO-CCSD(T) less its local MP2 in triple zeta, with its normal cut-offs, but for a tight one on pairs and looser ones on triples. The bases are jun-cc-pV(n+d)Z for H, B to F and Al to Cl, cc-pwCVnZ for the d block, and aug-cc-pwCVnZ less its highest diffuse shell for the heavier p block, with core potentials from Cu on. The d block's outer cores and the heavier p block's d shells are correlated, and other cores are frozen. On 14 small reactions of ours, the local approximation was 0.014 eV (0.6% of their mean size) from canonical CCSD(T) on average, and at most 0.04 eV (3%), and bound every complex a little too weakly.", "charges_and_bond_orders": "Charges, Wiberg's bond orders (both in intrinsic atomic orbitals) and frontier levels are ωB97M-V's in SMD. Atoms are numbered by their lines in that point's own structure, and angles are in degrees.", "free_energies": "A free energy adds to each method's energy the zero-point and thermal terms of a rigid rotor and harmonic oscillator, with Grimme's free-rotor entropy for soft modes, at 1 mol/L. Each state is the lowest arrangement that was found for it, with no symmetry number or entropy of conformers, so values are for one bond. Changes of conformer and of hydrogen bonds, the moves of protons away from an intermediate's centre or within the reactants' and products' complexes, and a metal's uptake of water are all taken to be fast.", "barriers_and_rates": "The barrier is the largest rise in free energy along the path, from the separate reactants, their complex, or any intermediate that is reached before that rise's top. B3LYP-D4, with estimated thermal terms, judges which minima off the path are so reached. But where such a minimum seemed deep enough to raise the barrier, and its way in lay within about 30 kJ/mol of that top, ωB97M-V at 25 °C settles it for all methods. Every method's barrier is along the path that is lowest by ωB97M-V, which needn't be its own lowest. Rates are Eyring's, with no tunnelling or recrossing. The continuum is that of pure water at 25 °C at every temperature, which is a rough stand-in for a hot or concentrated bath, and its own entropy is counted in the energy. Bringing molecules together costs a gas's entropy here, so a barrier from the separate reactants probably grows too fast with temperature, by roughly 15 kJ/mol in 100 K, and these rates give no reliable activation energy."}, "known_errors": "These calculations missed their check against measurements, in every method. On 31 measured rates of molecules in water, ωB97M-V's barriers are 13 kJ/mol (17%) off on average, which is over a hundredfold in rate. It orders 49 of 53 clearly different pairs of molecules' rates rightly, but its differences are about as far off as the measured ones are large. Against 19 etch rates of Si, Ge and their compounds, each taken as one site's barrier, it's 27 kJ/mol (30%) off, and orders only 16 of 21 clear pairs rightly, so it doesn't predict selectivities. Its 22 activation energies are 30 kJ/mol (51%) too low on average. No molecule tested an oxidation, fluoride's attack on Si, or any bond of Si or Ge but Si–O, and nothing tested HfO₂, ZrO₂, a low-k film or any III–V compound but AlN. In our own tests, three new searches in place of the one, with an earlier and less thorough way of following them up, moved 102 barriers by 4 kJ/mol (6%) on average, 13 of them by over 10, and by at most 26. Converging and vibrating the structures again in a triple-zeta basis on every atom moved 21 smaller cases' barriers by 1.2 kJ/mol (1.4%) on average, and by at most 4. The forces leave out the grid's response. Adding it, on a finer grid, moved 34 structures' free energies by 0.3 kJ/mol on average (0.4% of a typical barrier), and by at most 3.", "separate_reactants": {"about": "The zero of every level is the cluster alone at 1 mol/L, and the etchant together with its waters at 1 mol/L, each in the continuum.", "cluster": {"centre": "Ge2", "centre's_charge": 1.94, "centre's_neighbours": [{"atoms": "Ge2–N1", "group": "NH₂, which leaves", "length_ang": 1.785, "bond_order": 0.96, "charge": -0.97, "hydrogen_bonds_accepted": 0}, {"atoms": "Ge2–F3", "group": "F", "length_ang": 1.741, "bond_order": 0.66, "charge": -0.56, "hydrogen_bonds_accepted": 0, "angle_from_the_leaving_atom": 112}, {"atoms": "Ge2–F4", "group": "F", "length_ang": 1.741, "bond_order": 0.66, "charge": -0.56, "hydrogen_bonds_accepted": 0, "angle_from_the_leaving_atom": 112}, {"atoms": "Ge2–F5", "group": "F", "length_ang": 1.75, "bond_order": 0.65, "charge": -0.56, "hydrogen_bonds_accepted": 0, "angle_from_the_leaving_atom": 121}], "highest_filled_eV": -11.153, "lowest_empty_eV": 0.429}, "etchant_with_its_waters": {"molecules": "H₂O₂ + 3 H₂O", "highest_filled_eV": -10.452}}, "mechanism": "associative: the centre takes a new group, and the bond breaks afterwards", "lowest_path_found": [{"point": "the reactants' complex", "molecules": "GeH₂NF₃ + H₂O₂ + 3 H₂O", "free_energy_at_25_C_kJ_per_mol": {"ωB97M-V": 32.3, "PBE0-D3(BJ)": 26.8, "r²SCAN-D4": 26.2, "LC-ωPBE-D3(BJ)": 33.6, "ωB97M-V in C-PCM": 38.3}, "energy_without_thermal_terms_by_ωB97M-V_kJ_per_mol": -24.8, "centre": "Ge2", "centre's_charge": 1.95, "centre's_neighbours": [{"atoms": "Ge2–N5", "group": "NH₂, which leaves", "length_ang": 1.799, "bond_order": 0.91, "charge": -0.94, "hydrogen_bonds_accepted": 1}, {"atoms": "Ge2–F1", "group": "F", "length_ang": 1.742, "bond_order": 0.67, "charge": -0.55, "hydrogen_bonds_accepted": 0, "angle_from_the_leaving_atom": 119}, {"atoms": "Ge2–F3", "group": "F", "length_ang": 1.739, "bond_order": 0.66, "charge": -0.54, "hydrogen_bonds_accepted": 0, "angle_from_the_leaving_atom": 112}, {"atoms": "Ge2–F4", "group": "F", "length_ang": 1.74, "bond_order": 0.67, "charge": -0.54, "hydrogen_bonds_accepted": 0, "angle_from_the_leaving_atom": 112}]}, {"point": "held point 1", "what": "No lower saddle was found for this part, in which Ge2–O7 forms. In its place this is the structure relaxed with Ge2–O7 held apart, from which DFT falls to the bonded side when it's let go.", "force_left_on_that_bond_eV_per_ang": 0.04, "free_energy_at_25_C_kJ_per_mol": {"ωB97M-V": 32.4, "PBE0-D3(BJ)": 30.3, "r²SCAN-D4": 27.5, "LC-ωPBE-D3(BJ)": 34.1, "ωB97M-V in C-PCM": 32.9}, "energy_without_thermal_terms_by_ωB97M-V_kJ_per_mol": -23.6, "centre": "Ge2", "centre's_charge": 1.94, "centre's_neighbours": [{"atoms": "Ge2–N5", "group": "NH₂, which leaves", "length_ang": 1.8, "bond_order": 0.91, "charge": -0.95, "hydrogen_bonds_accepted": 1}, {"atoms": "Ge2–F1", "group": "F", "length_ang": 1.738, "bond_order": 0.66, "charge": -0.55, "hydrogen_bonds_accepted": 0, "angle_from_the_leaving_atom": 113}, {"atoms": "Ge2–F3", "group": "F", "length_ang": 1.738, "bond_order": 0.67, "charge": -0.55, "hydrogen_bonds_accepted": 0, "angle_from_the_leaving_atom": 116}, {"atoms": "Ge2–F4", "group": "F", "length_ang": 1.743, "bond_order": 0.66, "charge": -0.55, "hydrogen_bonds_accepted": 0, "angle_from_the_leaving_atom": 115}, {"atoms": "Ge2–O7", "group": "OH(O)", "length_ang": 3.459, "bond_order": 0, "charge": -0.46, "hydrogen_bonds_accepted": 0, "angle_from_the_leaving_atom": 73}]}, {"point": "intermediate 1", "what": "an adduct", "molecules": "GeH₄NO₂F₃ + 3 H₂O", "free_energy_at_25_C_kJ_per_mol": {"ωB97M-V": 5.0, "PBE0-D3(BJ)": 4.4, "r²SCAN-D4": -9.3, "LC-ωPBE-D3(BJ)": 8.0, "ωB97M-V in C-PCM": 1.9}, "energy_without_thermal_terms_by_ωB97M-V_kJ_per_mol": -53.2, "centre": "Ge2", "centre's_charge": 1.84, "centre's_neighbours": [{"atoms": "Ge2–N5", "group": "NH₂, which leaves", "length_ang": 1.817, "bond_order": 0.87, "charge": -0.95, "hydrogen_bonds_accepted": 1}, {"atoms": "Ge2–F1", "group": "F", "length_ang": 1.799, "bond_order": 0.57, "charge": -0.61, "hydrogen_bonds_accepted": 0, "angle_from_the_leaving_atom": 98}, {"atoms": "Ge2–F3", "group": "F", "length_ang": 1.767, "bond_order": 0.61, "charge": -0.57, "hydrogen_bonds_accepted": 0, "angle_from_the_leaving_atom": 122}, {"atoms": "Ge2–F4", "group": "F", "length_ang": 1.775, "bond_order": 0.6, "charge": -0.56, "hydrogen_bonds_accepted": 1, "angle_from_the_leaving_atom": 125}, {"atoms": "Ge2–O7", "group": "OH(O)", "length_ang": 2.057, "bond_order": 0.37, "charge": -0.38, "hydrogen_bonds_accepted": 0, "angle_from_the_leaving_atom": 91}]}, {"point": "saddle 1", "what": "Between the two ends of its descents, H14 moves from O7 to O9.", "unstable_mode_per_cm": "409i", "that_mode_mostly_changes": ["O9–H14", "O7–H14"], "free_energy_at_25_C_kJ_per_mol": {"ωB97M-V": 7.3, "PBE0-D3(BJ)": 4.3, "r²SCAN-D4": -11.8, "LC-ωPBE-D3(BJ)": 8.3, "ωB97M-V in C-PCM": 6.2}, "energy_without_thermal_terms_by_ωB97M-V_kJ_per_mol": -49.0, "centre": "Ge2", "centre's_charge": 1.83, "centre's_neighbours": [{"atoms": "Ge2–N5", "group": "NH₂, which leaves", "length_ang": 1.823, "bond_order": 0.85, "charge": -0.95, "hydrogen_bonds_accepted": 1}, {"atoms": "Ge2–F1", "group": "F", "length_ang": 1.81, "bond_order": 0.56, "charge": -0.62, "hydrogen_bonds_accepted": 0, "angle_from_the_leaving_atom": 96}, {"atoms": "Ge2–F3", "group": "F", "length_ang": 1.783, "bond_order": 0.59, "charge": -0.57, "hydrogen_bonds_accepted": 1, "angle_from_the_leaving_atom": 125}, {"atoms": "Ge2–F4", "group": "F", "length_ang": 1.774, "bond_order": 0.6, "charge": -0.58, "hydrogen_bonds_accepted": 0, "angle_from_the_leaving_atom": 121}, {"atoms": "Ge2–O7", "group": "OH(O)", "length_ang": 1.997, "bond_order": 0.42, "charge": -0.42, "hydrogen_bonds_accepted": 0, "angle_from_the_leaving_atom": 92}], "other_changing_bonds": [{"atoms": "O7–H14", "length_ang": 1.194, "bond_order": 0.43}, {"atoms": "O9–H14", "length_ang": 1.221, "bond_order": 0.41}]}, {"point": "intermediate 2", "what": "an adduct", "molecules": "GeH₃NO₂F₃⁻ + H₃O⁺ + 2 H₂O", "free_energy_at_25_C_kJ_per_mol": {"ωB97M-V": -0.1, "PBE0-D3(BJ)": -5.8, "r²SCAN-D4": -21.1, "LC-ωPBE-D3(BJ)": 0.4, "ωB97M-V in C-PCM": 1.8}, "energy_without_thermal_terms_by_ωB97M-V_kJ_per_mol": -69.3, "centre": "Ge2", "centre's_charge": 1.81, "centre's_neighbours": [{"atoms": "Ge2–N5", "group": "NH₂, which leaves", "length_ang": 1.846, "bond_order": 0.78, "charge": -0.93, "hydrogen_bonds_accepted": 1}, {"atoms": "Ge2–F1", "group": "F", "length_ang": 1.848, "bond_order": 0.49, "charge": -0.6, "hydrogen_bonds_accepted": 1, "angle_from_the_leaving_atom": 93}, {"atoms": "Ge2–F3", "group": "F", "length_ang": 1.775, "bond_order": 0.61, "charge": -0.58, "hydrogen_bonds_accepted": 0, "angle_from_the_leaving_atom": 121}, {"atoms": "Ge2–F4", "group": "F", "length_ang": 1.851, "bond_order": 0.49, "charge": -0.61, "hydrogen_bonds_accepted": 1, "angle_from_the_leaving_atom": 94}, {"atoms": "Ge2–O7", "group": "O(O)", "length_ang": 1.839, "bond_order": 0.67, "charge": -0.51, "hydrogen_bonds_accepted": 0, "angle_from_the_leaving_atom": 122}]}, {"point": "saddle 2", "what": "Between the two ends of its descents, H20 moves from O10 to N5.", "unstable_mode_per_cm": "482i", "that_mode_mostly_changes": ["N5–H20", "O10–H20"], "free_energy_at_25_C_kJ_per_mol": {"ωB97M-V": -0.6, "PBE0-D3(BJ)": -6.3, "r²SCAN-D4": -22.5, "LC-ωPBE-D3(BJ)": -1.0, "ωB97M-V in C-PCM": 0.9}, "energy_without_thermal_terms_by_ωB97M-V_kJ_per_mol": -58.6, "note": "By ωB97M-V, with the thermal terms, it lies under a neighbouring minimum, and so is no barrier from that side.", "centre": "Ge2", "centre's_charge": 1.84, "centre's_neighbours": [{"atoms": "Ge2–N5", "group": "NH₂, which leaves", "length_ang": 1.869, "bond_order": 0.73, "charge": -0.89, "hydrogen_bonds_accepted": 1}, {"atoms": "Ge2–F1", "group": "F", "length_ang": 1.797, "bond_order": 0.57, "charge": -0.57, "hydrogen_bonds_accepted": 1, "angle_from_the_leaving_atom": 118}, {"atoms": "Ge2–F3", "group": "F", "length_ang": 1.781, "bond_order": 0.61, "charge": -0.58, "hydrogen_bonds_accepted": 0, "angle_from_the_leaving_atom": 121}, {"atoms": "Ge2–F4", "group": "F", "length_ang": 1.818, "bond_order": 0.55, "charge": -0.62, "hydrogen_bonds_accepted": 0, "angle_from_the_leaving_atom": 94}, {"atoms": "Ge2–O6", "group": "O(O)", "length_ang": 1.898, "bond_order": 0.55, "charge": -0.51, "hydrogen_bonds_accepted": 1, "angle_from_the_leaving_atom": 95}], "other_changing_bonds": [{"atoms": "N5–H20", "length_ang": 1.401, "bond_order": 0.34}, {"atoms": "O10–H20", "length_ang": 1.138, "bond_order": 0.5}]}, {"point": "intermediate 3", "what": "an adduct", "molecules": "GeH₄NO₂F₃ + 3 H₂O", "free_energy_at_25_C_kJ_per_mol": {"ωB97M-V": -37.2, "PBE0-D3(BJ)": -37.7, "r²SCAN-D4": -51.6, "LC-ωPBE-D3(BJ)": -35.5, "ωB97M-V in C-PCM": -40.2}, "energy_without_thermal_terms_by_ωB97M-V_kJ_per_mol": -102.5, "centre": "Ge2", "centre's_charge": 1.86, "centre's_neighbours": [{"atoms": "Ge2–N5", "group": "NH₃, which leaves", "length_ang": 1.985, "bond_order": 0.55, "charge": -0.75, "hydrogen_bonds_accepted": 0}, {"atoms": "Ge2–F1", "group": "F", "length_ang": 1.804, "bond_order": 0.56, "charge": -0.6, "hydrogen_bonds_accepted": 0, "angle_from_the_leaving_atom": 177}, {"atoms": "Ge2–F3", "group": "F", "length_ang": 1.79, "bond_order": 0.57, "charge": -0.57, "hydrogen_bonds_accepted": 1, "angle_from_the_leaving_atom": 88}, {"atoms": "Ge2–F4", "group": "F", "length_ang": 1.778, "bond_order": 0.6, "charge": -0.58, "hydrogen_bonds_accepted": 0, "angle_from_the_leaving_atom": 88}, {"atoms": "Ge2–O6", "group": "O(O)", "length_ang": 1.819, "bond_order": 0.71, "charge": -0.51, "hydrogen_bonds_accepted": 0, "angle_from_the_leaving_atom": 97}]}, {"point": "saddle 3", "what": "Between the two ends of its descents, Ge2–O9 forms.", "unstable_mode_per_cm": "77i", "that_mode_mostly_changes": ["Ge2–O9"], "free_energy_at_25_C_kJ_per_mol": {"ωB97M-V": -28.4, "PBE0-D3(BJ)": -26.1, "r²SCAN-D4": -43.8, "LC-ωPBE-D3(BJ)": -25.1, "ωB97M-V in C-PCM": -34.0}, "energy_without_thermal_terms_by_ωB97M-V_kJ_per_mol": -94.9, "centre": "Ge2", "centre's_charge": 1.84, "centre's_neighbours": [{"atoms": "Ge2–N5", "group": "NH₃, which leaves", "length_ang": 1.997, "bond_order": 0.53, "charge": -0.74, "hydrogen_bonds_accepted": 0}, {"atoms": "Ge2–F1", "group": "F", "length_ang": 1.818, "bond_order": 0.54, "charge": -0.58, "hydrogen_bonds_accepted": 1, "angle_from_the_leaving_atom": 173}, {"atoms": "Ge2–F3", "group": "F", "length_ang": 1.767, "bond_order": 0.61, "charge": -0.58, "hydrogen_bonds_accepted": 0, "angle_from_the_leaving_atom": 93}, {"atoms": "Ge2–F4", "group": "F", "length_ang": 1.78, "bond_order": 0.6, "charge": -0.58, "hydrogen_bonds_accepted": 0, "angle_from_the_leaving_atom": 87}, {"atoms": "Ge2–O7", "group": "O(O)", "length_ang": 1.825, "bond_order": 0.71, "charge": -0.51, "hydrogen_bonds_accepted": 0, "angle_from_the_leaving_atom": 95}, {"atoms": "Ge2–O9", "group": "OH₂", "length_ang": 3.218, "bond_order": 0.03, "charge": -0.77, "hydrogen_bonds_accepted": 1, "angle_from_the_leaving_atom": 83}]}, {"point": "intermediate 4", "what": "an adduct", "molecules": "GeH₆NO₃F₃ + 2 H₂O", "free_energy_at_25_C_kJ_per_mol": {"ωB97M-V": -68.5, "PBE0-D3(BJ)": -61.4, "r²SCAN-D4": -81.3, "LC-ωPBE-D3(BJ)": -65.9, "ωB97M-V in C-PCM": -67.6}, "energy_without_thermal_terms_by_ωB97M-V_kJ_per_mol": -138.0, "centre": "Ge2", "centre's_charge": 1.79, "centre's_neighbours": [{"atoms": "Ge2–N5", "group": "NH₃, which leaves", "length_ang": 2.014, "bond_order": 0.49, "charge": -0.74, "hydrogen_bonds_accepted": 0}, {"atoms": "Ge2–F1", "group": "F", "length_ang": 1.82, "bond_order": 0.52, "charge": -0.63, "hydrogen_bonds_accepted": 0, "angle_from_the_leaving_atom": 88}, {"atoms": "Ge2–F3", "group": "F", "length_ang": 1.825, "bond_order": 0.53, "charge": -0.63, "hydrogen_bonds_accepted": 0, "angle_from_the_leaving_atom": 89}, {"atoms": "Ge2–F4", "group": "F", "length_ang": 1.814, "bond_order": 0.54, "charge": -0.62, "hydrogen_bonds_accepted": 0, "angle_from_the_leaving_atom": 179}, {"atoms": "Ge2–O7", "group": "O(O)", "length_ang": 1.886, "bond_order": 0.59, "charge": -0.55, "hydrogen_bonds_accepted": 0, "angle_from_the_leaving_atom": 94}, {"atoms": "Ge2–O9", "group": "OH₂", "length_ang": 2.002, "bond_order": 0.41, "charge": -0.7, "hydrogen_bonds_accepted": 0, "angle_from_the_leaving_atom": 89}]}, {"point": "saddle 4", "what": "Between the two ends of its descents, Ge2–N5 breaks and H15 moves from O8 to O10.", "unstable_mode_per_cm": "157i", "that_mode_mostly_changes": ["Ge2–N5"], "free_energy_at_25_C_kJ_per_mol": {"ωB97M-V": 16.7, "PBE0-D3(BJ)": 19.2, "r²SCAN-D4": -3.8, "LC-ωPBE-D3(BJ)": 21.0, "ωB97M-V in C-PCM": 19.5}, "energy_without_thermal_terms_by_ωB97M-V_kJ_per_mol": -49.2, "centre": "Ge2", "centre's_charge": 1.82, "centre's_neighbours": [{"atoms": "Ge2–N5", "group": "NH₃, which leaves", "length_ang": 2.818, "bond_order": 0.11, "charge": -0.83, "hydrogen_bonds_accepted": 1}, {"atoms": "Ge2–F1", "group": "F", "length_ang": 1.811, "bond_order": 0.55, "charge": -0.61, "hydrogen_bonds_accepted": 0, "angle_from_the_leaving_atom": 82}, {"atoms": "Ge2–F3", "group": "F", "length_ang": 1.79, "bond_order": 0.58, "charge": -0.59, "hydrogen_bonds_accepted": 0, "angle_from_the_leaving_atom": 72}, {"atoms": "Ge2–F4", "group": "F", "length_ang": 1.817, "bond_order": 0.53, "charge": -0.62, "hydrogen_bonds_accepted": 0, "angle_from_the_leaving_atom": 92}, {"atoms": "Ge2–O7", "group": "O(O)", "length_ang": 1.861, "bond_order": 0.62, "charge": -0.49, "hydrogen_bonds_accepted": 1, "angle_from_the_leaving_atom": 75}, {"atoms": "Ge2–O8", "group": "OH", "length_ang": 1.822, "bond_order": 0.65, "charge": -0.81, "hydrogen_bonds_accepted": 1, "angle_from_the_leaving_atom": 176}], "other_changing_bonds": [{"atoms": "O8–H15", "length_ang": 1.487, "bond_order": 0.2}, {"atoms": "O10–H15", "length_ang": 1.042, "bond_order": 0.62}]}, {"point": "the products' complex", "molecules": "GeH₂O₃F₃⁻ + NH₄⁺ + 2 H₂O", "free_energy_at_25_C_kJ_per_mol": {"ωB97M-V": -63.2, "PBE0-D3(BJ)": -60.7, "r²SCAN-D4": -78.0, "LC-ωPBE-D3(BJ)": -61.1, "ωB97M-V in C-PCM": -67.5}, "energy_without_thermal_terms_by_ωB97M-V_kJ_per_mol": -131.2, "centre": "Ge2", "centre's_charge": 1.84, "centre's_neighbours": [{"atoms": "Ge2–N5", "group": "NH₄, which leaves", "length_ang": 3.878, "bond_order": 0, "charge": -0.61, "hydrogen_bonds_accepted": 0}, {"atoms": "Ge2–F1", "group": "F", "length_ang": 1.815, "bond_order": 0.53, "charge": -0.62, "hydrogen_bonds_accepted": 0}, {"atoms": "Ge2–F3", "group": "F", "length_ang": 1.849, "bond_order": 0.5, "charge": -0.61, "hydrogen_bonds_accepted": 0}, {"atoms": "Ge2–F4", "group": "F", "length_ang": 1.779, "bond_order": 0.6, "charge": -0.59, "hydrogen_bonds_accepted": 0}, {"atoms": "Ge2–O7", "group": "O(O)", "length_ang": 1.845, "bond_order": 0.66, "charge": -0.52, "hydrogen_bonds_accepted": 0}, {"atoms": "Ge2–O9", "group": "OH", "length_ang": 1.779, "bond_order": 0.75, "charge": -0.86, "hydrogen_bonds_accepted": 1}]}], "barrier": {"at_25_C_kJ_per_mol": {"ωB97M-V": 85.3, "PBE0-D3(BJ)": 80.6, "r²SCAN-D4": 77.5, "LC-ωPBE-D3(BJ)": 86.8, "ωB97M-V in C-PCM": 87.1}, "range_over_the_methods_kJ_per_mol": 9.6, "that_range_as_percent_of_ωB97M-V's_barrier": 11, "by_ωB97M-V_it_runs": "from intermediate 4 to saddle 4", "its_parts_by_ωB97M-V_kJ_per_mol": {"energy_in_a_vacuum": -9.1, "the_continuum": 98.0, "zero_point_energy": -6.4, "thermal_enthalpy": -3.7, "minus_T_times_entropy": 6.5}, "the_same_rise_by_the_structures'_B3LYP-D4_kJ_per_mol": 83.5}, "rates": [{"celsius": 25, "barrier_by_ωB97M-V_kJ_per_mol": 85.3, "log10_of_the_rate_per_second_with_1_mol_per_L_of_etchant": {"ωB97M-V": -2.1, "PBE0-D3(BJ)": -1.3, "r²SCAN-D4": -0.8, "LC-ωPBE-D3(BJ)": -2.4, "ωB97M-V in C-PCM": -2.5}}, {"celsius": 80, "barrier_by_ωB97M-V_kJ_per_mol": 86.5, "log10_of_the_rate_per_second_with_1_mol_per_L_of_etchant": {"ωB97M-V": 0.1, "PBE0-D3(BJ)": 0.8, "r²SCAN-D4": 1.2, "LC-ωPBE-D3(BJ)": -0.2, "ωB97M-V in C-PCM": -0.2}}], "another_path": {"mechanism": "associative: the centre takes a new group, and the bond breaks afterwards", "points": ["the reactants' complex", {"point": "held point 2", "what": "No lower saddle was found for this part, in which Ge2–O8 forms. In its place this is the structure relaxed with Ge2–O8 held apart, from which DFT falls to the bonded side when it's let go.", "force_left_on_that_bond_eV_per_ang": 0.05, "free_energy_at_25_C_kJ_per_mol": {"ωB97M-V": 32.5, "PBE0-D3(BJ)": 29.6, "r²SCAN-D4": 26.9, "LC-ωPBE-D3(BJ)": 33.8, "ωB97M-V in C-PCM": 32.3}, "energy_without_thermal_terms_by_ωB97M-V_kJ_per_mol": -21.3, "centre": "Ge2", "centre's_charge": 1.94, "centre's_neighbours": [{"atoms": "Ge2–N5", "group": "NH₂, which leaves", "length_ang": 1.801, "bond_order": 0.9, "charge": -0.94, "hydrogen_bonds_accepted": 1}, {"atoms": "Ge2–F1", "group": "F", "length_ang": 1.741, "bond_order": 0.67, "charge": -0.55, "hydrogen_bonds_accepted": 0, "angle_from_the_leaving_atom": 113}, {"atoms": "Ge2–F3", "group": "F", "length_ang": 1.739, "bond_order": 0.67, "charge": -0.55, "hydrogen_bonds_accepted": 0, "angle_from_the_leaving_atom": 116}, {"atoms": "Ge2–F4", "group": "F", "length_ang": 1.737, "bond_order": 0.67, "charge": -0.55, "hydrogen_bonds_accepted": 0, "angle_from_the_leaving_atom": 114}, {"atoms": "Ge2–O8", "group": "OH₂", "length_ang": 3.458, "bond_order": 0, "charge": -0.77, "hydrogen_bonds_accepted": 1, "angle_from_the_leaving_atom": 73}], "other_imaginary_modes_counted_as_real_per_cm": ["8i"]}, {"point": "intermediate 5", "what": "an adduct", "molecules": "GeH₄NOF₃ + H₂O₂ + 2 H₂O", "free_energy_at_25_C_kJ_per_mol": {"ωB97M-V": -0.9, "PBE0-D3(BJ)": -1.8, "r²SCAN-D4": -10.6, "LC-ωPBE-D3(BJ)": 1.1, "ωB97M-V in C-PCM": -0.2}, "energy_without_thermal_terms_by_ωB97M-V_kJ_per_mol": -68.5, "centre": "Ge2", "centre's_charge": 1.85, "centre's_neighbours": [{"atoms": "Ge2–N5", "group": "NH₂, which leaves", "length_ang": 1.83, "bond_order": 0.83, "charge": -0.95, "hydrogen_bonds_accepted": 1}, {"atoms": "Ge2–F1", "group": "F", "length_ang": 1.812, "bond_order": 0.56, "charge": -0.62, "hydrogen_bonds_accepted": 0, "angle_from_the_leaving_atom": 97}, {"atoms": "Ge2–F3", "group": "F", "length_ang": 1.77, "bond_order": 0.61, "charge": -0.58, "hydrogen_bonds_accepted": 0, "angle_from_the_leaving_atom": 119}, {"atoms": "Ge2–F4", "group": "F", "length_ang": 1.772, "bond_order": 0.61, "charge": -0.58, "hydrogen_bonds_accepted": 0, "angle_from_the_leaving_atom": 126}, {"atoms": "Ge2–O9", "group": "OH₂", "length_ang": 1.999, "bond_order": 0.42, "charge": -0.7, "hydrogen_bonds_accepted": 0, "angle_from_the_leaving_atom": 91}]}, {"point": "saddle 5", "what": "Between the two ends of its descents, Ge2–O7 forms.", "unstable_mode_per_cm": "59i", "that_mode_mostly_changes": ["Ge2–O7"], "free_energy_at_25_C_kJ_per_mol": {"ωB97M-V": 10.5, "PBE0-D3(BJ)": 13.7, "r²SCAN-D4": -2.6, "LC-ωPBE-D3(BJ)": 16.2, "ωB97M-V in C-PCM": 9.8}, "energy_without_thermal_terms_by_ωB97M-V_kJ_per_mol": -59.9, "centre": "Ge2", "centre's_charge": 1.82, "centre's_neighbours": [{"atoms": "Ge2–N5", "group": "NH₂, which leaves", "length_ang": 1.84, "bond_order": 0.81, "charge": -0.94, "hydrogen_bonds_accepted": 1}, {"atoms": "Ge2–F1", "group": "F", "length_ang": 1.828, "bond_order": 0.53, "charge": -0.59, "hydrogen_bonds_accepted": 1, "angle_from_the_leaving_atom": 93}, {"atoms": "Ge2–F3", "group": "F", "length_ang": 1.776, "bond_order": 0.61, "charge": -0.58, "hydrogen_bonds_accepted": 0, "angle_from_the_leaving_atom": 146}, {"atoms": "Ge2–F4", "group": "F", "length_ang": 1.774, "bond_order": 0.6, "charge": -0.59, "hydrogen_bonds_accepted": 0, "angle_from_the_leaving_atom": 113}, {"atoms": "Ge2–O7", "group": "OH(O)", "length_ang": 2.784, "bond_order": 0.09, "charge": -0.43, "hydrogen_bonds_accepted": 0, "angle_from_the_leaving_atom": 75}, {"atoms": "Ge2–O8", "group": "OH₂", "length_ang": 1.999, "bond_order": 0.42, "charge": -0.69, "hydrogen_bonds_accepted": 0, "angle_from_the_leaving_atom": 88}]}, {"point": "intermediate 6", "what": "an adduct", "molecules": "GeH₆NO₃F₃ + 2 H₂O", "free_energy_at_25_C_kJ_per_mol": {"ωB97M-V": 0.2, "PBE0-D3(BJ)": 4.7, "r²SCAN-D4": -14.9, "LC-ωPBE-D3(BJ)": 4.6, "ωB97M-V in C-PCM": -1.5}, "energy_without_thermal_terms_by_ωB97M-V_kJ_per_mol": -67.9, "centre": "Ge2", "centre's_charge": 1.78, "centre's_neighbours": [{"atoms": "Ge2–N5", "group": "NH₂, which leaves", "length_ang": 1.869, "bond_order": 0.74, "charge": -0.94, "hydrogen_bonds_accepted": 1}, {"atoms": "Ge2–F1", "group": "F", "length_ang": 1.815, "bond_order": 0.53, "charge": -0.62, "hydrogen_bonds_accepted": 0, "angle_from_the_leaving_atom": 95}, {"atoms": "Ge2–F3", "group": "F", "length_ang": 1.818, "bond_order": 0.53, "charge": -0.63, "hydrogen_bonds_accepted": 0, "angle_from_the_leaving_atom": 94}, {"atoms": "Ge2–F4", "group": "F", "length_ang": 1.802, "bond_order": 0.56, "charge": -0.61, "hydrogen_bonds_accepted": 0, "angle_from_the_leaving_atom": 104}, {"atoms": "Ge2–O6", "group": "OH(O)", "length_ang": 2.206, "bond_order": 0.28, "charge": -0.37, "hydrogen_bonds_accepted": 0, "angle_from_the_leaving_atom": 85}, {"atoms": "Ge2–O9", "group": "OH₂", "length_ang": 1.968, "bond_order": 0.45, "charge": -0.67, "hydrogen_bonds_accepted": 0, "angle_from_the_leaving_atom": 165}]}, {"point": "saddle 6", "what": "Between the two ends of its descents, H14 moves from O9 to N5, H18 moves from O7 to O10 and H19 moves from O10 to O9.", "unstable_mode_per_cm": "406i", "that_mode_mostly_changes": ["O9–H19", "O10–H19"], "free_energy_at_25_C_kJ_per_mol": {"ωB97M-V": 21.3, "PBE0-D3(BJ)": 20.7, "r²SCAN-D4": -3.8, "LC-ωPBE-D3(BJ)": 23.2, "ωB97M-V in C-PCM": 26.8}, "energy_without_thermal_terms_by_ωB97M-V_kJ_per_mol": -39.4, "centre": "Ge2", "centre's_charge": 1.76, "centre's_neighbours": [{"atoms": "Ge2–N5", "group": "NH₂, which leaves", "length_ang": 1.893, "bond_order": 0.7, "charge": -0.93, "hydrogen_bonds_accepted": 1}, {"atoms": "Ge2–F1", "group": "F", "length_ang": 1.823, "bond_order": 0.53, "charge": -0.63, "hydrogen_bonds_accepted": 0, "angle_from_the_leaving_atom": 94}, {"atoms": "Ge2–F3", "group": "F", "length_ang": 1.815, "bond_order": 0.54, "charge": -0.62, "hydrogen_bonds_accepted": 0, "angle_from_the_leaving_atom": 100}, {"atoms": "Ge2–F4", "group": "F", "length_ang": 1.838, "bond_order": 0.51, "charge": -0.6, "hydrogen_bonds_accepted": 1, "angle_from_the_leaving_atom": 168}, {"atoms": "Ge2–O7", "group": "O(O)", "length_ang": 1.929, "bond_order": 0.52, "charge": -0.49, "hydrogen_bonds_accepted": 1, "angle_from_the_leaving_atom": 88}, {"atoms": "Ge2–O8", "group": "OH₂", "length_ang": 2.157, "bond_order": 0.3, "charge": -0.68, "hydrogen_bonds_accepted": 0, "angle_from_the_leaving_atom": 89}], "other_changing_bonds": [{"atoms": "N5–H14", "length_ang": 1.566, "bond_order": 0.23}, {"atoms": "O7–H18", "length_ang": 1.516, "bond_order": 0.19}, {"atoms": "O9–H14", "length_ang": 1.055, "bond_order": 0.62}, {"atoms": "O9–H19", "length_ang": 1.296, "bond_order": 0.35}, {"atoms": "O10–H18", "length_ang": 1.033, "bond_order": 0.64}, {"atoms": "O10–H19", "length_ang": 1.139, "bond_order": 0.49}], "other_imaginary_modes_counted_as_real_per_cm": ["102i"]}, "intermediate 4", "saddle 4", "the products' complex"], "barrier_at_25_C_kJ_per_mol": {"ωB97M-V": 85.3, "PBE0-D3(BJ)": 80.6, "r²SCAN-D4": 77.5, "LC-ωPBE-D3(BJ)": 86.8, "ωB97M-V in C-PCM": 87.1}}, "other_minima": [{"point": "intermediate 7", "what": "an adduct", "molecules": "GeH₅NO₃F₃⁻ + H₃O⁺ + H₂O", "free_energy_at_25_C_kJ_per_mol": {"ωB97M-V": -49.9, "PBE0-D3(BJ)": -46.4, "r²SCAN-D4": -73.2, "LC-ωPBE-D3(BJ)": -49.4, "ωB97M-V in C-PCM": -49.7}, "energy_without_thermal_terms_by_ωB97M-V_kJ_per_mol": -115.9, "centre": "Ge2", "centre's_charge": 1.78, "centre's_neighbours": [{"atoms": "Ge2–N5", "group": "NH₃, which leaves", "length_ang": 2.029, "bond_order": 0.47, "charge": -0.74, "hydrogen_bonds_accepted": 0}, {"atoms": "Ge2–F1", "group": "F", "length_ang": 1.839, "bond_order": 0.51, "charge": -0.64, "hydrogen_bonds_accepted": 0, "angle_from_the_leaving_atom": 87}, {"atoms": "Ge2–F3", "group": "F", "length_ang": 1.831, "bond_order": 0.51, "charge": -0.64, "hydrogen_bonds_accepted": 0, "angle_from_the_leaving_atom": 89}, {"atoms": "Ge2–F4", "group": "F", "length_ang": 1.835, "bond_order": 0.51, "charge": -0.64, "hydrogen_bonds_accepted": 0, "angle_from_the_leaving_atom": 90}, {"atoms": "Ge2–O7", "group": "O(O)", "length_ang": 1.947, "bond_order": 0.49, "charge": -0.47, "hydrogen_bonds_accepted": 1, "angle_from_the_leaving_atom": 174}, {"atoms": "Ge2–O8", "group": "OH", "length_ang": 1.861, "bond_order": 0.6, "charge": -0.86, "hydrogen_bonds_accepted": 1, "angle_from_the_leaving_atom": 91}], "imaginary_modes_counted_as_real_per_cm": ["61i"]}, {"point": "intermediate 8", "what": "an adduct", "molecules": "GeH₆NO₂F₃ + H₂O₂ + H₂O", "free_energy_at_25_C_kJ_per_mol": {"ωB97M-V": -73.8, "PBE0-D3(BJ)": -68.5, "r²SCAN-D4": -88.7, "LC-ωPBE-D3(BJ)": -71.5, "ωB97M-V in C-PCM": -75.3}, "energy_without_thermal_terms_by_ωB97M-V_kJ_per_mol": -148.4, "centre": "Ge2", "centre's_charge": 1.81, "centre's_neighbours": [{"atoms": "Ge2–N5", "group": "NH₃, which leaves", "length_ang": 2.016, "bond_order": 0.49, "charge": -0.75, "hydrogen_bonds_accepted": 0}, {"atoms": "Ge2–F1", "group": "F", "length_ang": 1.812, "bond_order": 0.54, "charge": -0.62, "hydrogen_bonds_accepted": 0, "angle_from_the_leaving_atom": 90}, {"atoms": "Ge2–F3", "group": "F", "length_ang": 1.839, "bond_order": 0.51, "charge": -0.59, "hydrogen_bonds_accepted": 1, "angle_from_the_leaving_atom": 176}, {"atoms": "Ge2–F4", "group": "F", "length_ang": 1.822, "bond_order": 0.53, "charge": -0.62, "hydrogen_bonds_accepted": 0, "angle_from_the_leaving_atom": 88}, {"atoms": "Ge2–O9", "group": "OH₂", "length_ang": 2.013, "bond_order": 0.4, "charge": -0.68, "hydrogen_bonds_accepted": 0, "angle_from_the_leaving_atom": 87}, {"atoms": "Ge2–O10", "group": "OH", "length_ang": 1.842, "bond_order": 0.63, "charge": -0.86, "hydrogen_bonds_accepted": 1, "angle_from_the_leaving_atom": 90}]}], "ways_into_side_wells": [{"from": "intermediate 5", "to": "an adduct", "point": "saddle 7", "what": "Between the two ends of its descents, H13 moves from O6 to N5, H16 moves from O8 to O10 and H19 moves from O10 to O6.", "unstable_mode_per_cm": "918i", "that_mode_mostly_changes": ["O10–H19", "O6–H19", "N5–H13", "O6–H13"], "free_energy_at_25_C_kJ_per_mol": {"ωB97M-V": 22.2, "PBE0-D3(BJ)": 9.7, "r²SCAN-D4": -5.1, "LC-ωPBE-D3(BJ)": 16.5, "ωB97M-V in C-PCM": 27.8}, "energy_without_thermal_terms_by_ωB97M-V_kJ_per_mol": -33.4, "centre": "Ge2", "centre's_charge": 1.84, "centre's_neighbours": [{"atoms": "Ge2–N5", "group": "NH₂, which leaves", "length_ang": 1.873, "bond_order": 0.72, "charge": -0.89, "hydrogen_bonds_accepted": 1}, {"atoms": "Ge2–F1", "group": "F", "length_ang": 1.828, "bond_order": 0.54, "charge": -0.62, "hydrogen_bonds_accepted": 0, "angle_from_the_leaving_atom": 94}, {"atoms": "Ge2–F3", "group": "F", "length_ang": 1.804, "bond_order": 0.56, "charge": -0.57, "hydrogen_bonds_accepted": 1, "angle_from_the_leaving_atom": 116}, {"atoms": "Ge2–F4", "group": "F", "length_ang": 1.792, "bond_order": 0.59, "charge": -0.59, "hydrogen_bonds_accepted": 0, "angle_from_the_leaving_atom": 118}, {"atoms": "Ge2–O8", "group": "OH", "length_ang": 1.857, "bond_order": 0.62, "charge": -0.85, "hydrogen_bonds_accepted": 1, "angle_from_the_leaving_atom": 97}], "other_changing_bonds": [{"atoms": "N5–H13", "length_ang": 1.41, "bond_order": 0.33}, {"atoms": "O6–H13", "length_ang": 1.129, "bond_order": 0.51}, {"atoms": "O6–H19", "length_ang": 1.217, "bond_order": 0.42}, {"atoms": "O10–H16", "length_ang": 1.02, "bond_order": 0.67}, {"atoms": "O10–H19", "length_ang": 1.204, "bond_order": 0.42}]}], "net_reaction": {"about": "That bond's reaction with the neutral reagent, between separate molecules in the continuum with no explicit water, each at 1 mol/L but for water, which is pure. Against eight measured equilibria, ωB97M-V's net reactions are 28 kJ/mol (109%) too favourable for the four in which HF replaces a borate's OH, and 6 (47%) off on average for the rest.", "smiles": "OO + [NH2][Ge]([F])([F])[F] >> N + O[O][Ge]([F])([F])[F]", "free_energy_at_25_C_kJ_per_mol": {"ωB97M-V": 33.2, "PBE0-D3(BJ)": 35.5, "r²SCAN-D4": 26.1, "LC-ωPBE-D3(BJ)": 38.2, "CCSD(T)": 32.7, "ωB97M-V in C-PCM": 27.9}, "energy_without_thermal_terms_by_ωB97M-V_kJ_per_mol": 30.7}, "other_saddles_or_held_points": {"about": "These are the structures' own B3LYP-D4 energies, with no thermal terms, above the reactants' complex. None is on the paths above.", "list": [{"between": ["intermediate 7", "intermediate 4"], "is_a_saddle": true, "energy_kJ_per_mol": -87.3, "changing_bonds_ang": ["O–H 1.20", "O–H 1.55", "O–H 1.22", "O–H 1.02"]}, {"between": ["an adduct", "an adduct"], "is_a_saddle": true, "energy_kJ_per_mol": -77.9, "changing_bonds_ang": ["Ge–O 2.89"]}, {"between": ["intermediate 8", "an adduct"], "is_a_saddle": true, "energy_kJ_per_mol": -76.7, "changing_bonds_ang": ["Ge–O 3.04"]}, {"between": ["the products' complex", "intermediate 7"], "is_a_saddle": true, "energy_kJ_per_mol": -10.9, "changing_bonds_ang": ["Ge–N 2.70", "N–H 1.75", "O–H 1.02"]}, {"between": ["the reactants' complex", "intermediate 2"], "is_a_saddle": false, "energy_kJ_per_mol": 5.5, "changing_bonds_ang": ["Ge–O 3.46"]}]}, "starts_in_the_search": 8823, "doubts": ["Some of these results are doubtful; see the notes after them."], "series": ["MF₃–NH₂, in which what changes is the element M", "GeF₃–NH₂ with each etchant"], "structures_ang": {"the separate cluster": ["N 0.252 -0.089 -1.194", "Ge 0.010 0.111 0.563", "F 0.091 1.783 1.042", "F 1.253 -0.697 1.476", "F -1.459 -0.434 1.341", "H 0.307 -1.072 -1.475", "H -0.455 0.397 -1.753"], "the reactants' complex": ["F -0.433 -1.825 -3.608", "Ge -0.046 -1.008 -2.119", "F -1.537 -1.094 -1.228", "F 1.044 -2.101 -1.316", "N 0.607 0.667 -2.186", "O 0.674 1.926 0.323", "O 1.874 1.373 0.895", "O 1.231 -1.141 1.530", "O -1.493 -1.223 1.773", "O -1.656 1.505 1.742", "H 0.030 1.267 -2.787", "H 1.568 0.673 -2.544", "H 0.634 1.500 -0.578", "H -1.572 1.931 2.609", "H 1.428 -1.657 0.732", "H 1.601 0.444 1.157", "H 0.248 -1.218 1.639", "H -1.772 -1.464 0.875", "H -1.628 -0.243 1.812", "H -0.803 1.687 1.281"], "held point 1": ["F 0.173 -1.385 -1.547", "Ge -1.549 -1.309 -1.319", "F -1.879 -2.546 -0.144", "F -2.157 -1.937 -2.827", "N -2.136 0.339 -0.896", "O -0.093 0.664 2.424", "O -0.399 -0.635 1.873", "O 0.029 1.923 0.014", "O 2.067 -1.399 1.132", "O 2.510 0.804 -0.423", "H -2.660 0.759 -1.671", "H -2.735 0.318 -0.064", "H -0.053 1.233 1.611", "H 0.506 -0.983 1.632", "H -0.735 1.451 -0.404", "H -0.145 2.870 -0.094", "H 2.697 -1.375 1.868", "H 2.306 -0.627 0.559", "H 2.622 0.587 -1.361", "H 1.630 1.247 -0.363"], "intermediate 1": ["F 1.728 2.749 -0.093", "Ge 0.552 1.388 -0.030", "F 0.348 1.407 -1.784", "F -0.673 2.385 0.780", "N 1.632 0.177 0.789", "O -1.223 -0.698 1.036", "O -0.936 -0.022 -0.200", "O -3.010 1.079 1.864", "O -0.307 -1.849 -1.757", "O 2.309 -1.752 -1.192", "H 2.392 0.620 1.309", "H 1.116 -0.457 1.404", "H -1.979 -0.135 1.383", "H -0.701 -0.822 -0.876", "H -3.832 1.113 1.348", "H -2.475 1.823 1.533", "H 0.682 -1.908 -1.621", "H -0.669 -2.705 -1.477", "H 2.207 -1.037 -0.513", "H 2.839 -1.357 -1.902"], "saddle 1": ["F -2.242 1.801 1.305", "Ge -0.799 0.979 0.586", "F 0.002 2.549 0.323", "F -0.410 0.258 2.160", "N -1.719 0.048 -0.683", "O 1.198 0.205 -1.330", "O 0.927 0.110 0.081", "O 2.434 2.570 -1.189", "O 0.948 -2.271 0.479", "O -1.623 -2.633 0.218", "H -2.621 0.470 -0.909", "H -1.177 -0.085 -1.540", "H 1.764 1.029 -1.360", "H 0.970 -1.063 0.305", "H 1.763 2.882 -0.554", "H 3.269 2.577 -0.695", "H -0.037 -2.514 0.449", "H 1.266 -2.474 1.375", "H -1.807 -1.700 -0.075", "H -2.104 -2.737 1.055"], "intermediate 2": ["F 1.288 1.099 -1.634", "Ge 0.661 -0.631 -1.468", "F 1.401 -1.029 -3.031", "F -0.148 -2.296 -1.438", "N 1.568 -0.914 0.115", "O -2.129 -0.676 -1.227", "O -0.994 0.172 -1.523", "O -2.214 -0.286 1.510", "O 0.448 2.667 0.465", "O 0.204 0.500 1.864", "H 1.665 -1.908 0.333", "H -2.401 -1.122 1.964", "H -1.791 -1.583 -1.399", "H 2.499 -0.489 0.098", "H 0.799 2.244 -0.349", "H -2.265 -0.492 0.545", "H 1.145 3.271 0.764", "H 0.269 1.412 1.408", "H -0.772 0.187 1.769", "H 0.766 -0.127 1.236"], "saddle 2": ["F 1.241 -1.114 -0.952", "Ge 1.390 -0.496 0.729", "F 2.990 -0.234 1.465", "F 1.439 -2.228 1.281", "N -0.178 -0.120 1.674", "O 1.467 1.195 -0.128", "O 1.542 2.229 0.882", "O -1.321 -2.233 -1.396", "O -0.893 1.859 -1.366", "O -2.041 -0.085 -0.046", "H -0.337 -0.784 2.437", "H -0.151 0.825 2.070", "H 0.009 1.653 -1.012", "H 2.491 2.447 0.890", "H -0.370 -2.012 -1.421", "H -1.598 -2.274 -2.325", "H -0.828 1.737 -2.325", "H -1.719 0.679 -0.629", "H -1.886 -0.917 -0.594", "H -1.247 -0.128 0.768"], "intermediate 3": ["F 0.589 1.515 2.784", "Ge 1.227 0.722 1.295", "F 0.464 1.995 0.293", "F 2.891 1.041 1.835", "N 1.978 -0.049 -0.373", "O 0.296 -0.754 1.809", "O 0.313 -1.845 0.872", "O 0.015 -0.432 -2.400", "O -1.859 -1.092 -0.500", "O -2.346 1.469 0.250", "H 2.450 -0.941 -0.190", "H 1.258 -0.215 -1.113", "H 2.676 0.598 -0.755", "H -0.529 -1.674 0.362", "H 0.225 -1.177 -2.983", "H -0.735 -0.744 -1.842", "H -2.668 -1.618 -0.589", "H -1.434 1.816 0.272", "H -2.136 -0.191 -0.185", "H -2.672 1.577 1.157"], "saddle 3": ["F 2.023 -0.189 -1.632", "Ge 1.348 -0.894 -0.098", "F 2.852 -1.709 0.349", "F 0.419 -2.044 -1.088", "N 0.373 -1.633 1.481", "O 0.921 0.996 1.861", "O 1.285 0.836 0.479", "O -1.585 1.751 1.454", "O -1.552 0.303 -0.812", "O 0.039 1.394 -2.773", "H 0.762 -1.290 2.365", "H 0.421 -2.657 1.472", "H -0.033 1.304 1.788", "H -0.619 -1.365 1.460", "H -2.214 1.360 2.079", "H -1.698 1.238 0.611", "H -1.066 0.715 -1.568", "H -2.330 -0.122 -1.202", "H 0.833 0.871 -2.546", "H -0.180 1.136 -3.682"], "intermediate 4": ["F 1.598 -1.969 -0.624", "Ge 1.238 -0.229 -1.021", "F 1.671 -0.486 -2.775", "F 2.934 0.257 -0.603", "N -0.652 -0.785 -1.443", "O -0.504 1.968 -1.300", "O 0.895 1.613 -1.239", "O -0.582 -2.098 1.953", "O 0.735 -0.068 0.911", "O -0.622 2.193 1.437", "H -1.087 -1.299 -0.671", "H -0.673 -1.383 -2.274", "H -0.697 2.180 -0.355", "H -1.212 0.058 -1.625", "H -0.129 2.916 1.858", "H -1.544 -1.979 1.897", "H 0.235 -0.846 1.308", "H -0.407 -2.918 1.463", "H 0.248 0.765 1.161", "H -1.446 2.110 1.943"], "saddle 4": ["F 2.240 0.568 -0.320", "Ge 0.459 0.707 -0.621", "F 0.813 1.657 -2.097", "F -1.298 0.733 -1.082", "N 1.063 -1.092 -2.706", "O 1.151 -1.933 -0.010", "O 0.089 -0.974 0.087", "O 0.182 1.940 0.690", "O -1.573 -1.062 2.211", "O -1.616 1.423 2.388", "H 1.189 -2.066 -2.995", "H 1.851 -0.573 -3.100", "H 0.227 -0.767 -3.196", "H -1.164 -1.476 2.988", "H -0.891 1.693 1.689", "H 1.309 -1.905 -0.986", "H 1.010 2.168 1.145", "H -0.919 -1.163 1.472", "H -2.474 1.763 2.078", "H -1.648 0.358 2.364"], "the products' complex": ["F 2.595 -1.594 -0.943", "Ge 0.814 -1.389 -1.226", "F -1.019 -1.426 -1.472", "F 0.971 -2.327 -2.730", "N -0.797 0.632 1.665", "O -0.719 -2.206 0.971", "O 0.609 -2.244 0.395", "O -1.467 1.684 -0.946", "O 0.941 0.381 -1.346", "O 1.882 1.412 1.079", "H -1.239 1.066 0.832", "H -1.271 0.931 2.523", "H -1.308 -2.199 0.185", "H -0.848 -0.401 1.567", "H 2.598 0.855 1.422", "H -2.249 1.372 -1.428", "H 0.055 0.818 -1.318", "H -1.455 2.646 -1.077", "H 1.704 1.067 0.174", "H 0.205 0.923 1.673"], "held point 2": ["F 1.852 -1.967 -2.959", "Ge 1.511 -0.802 -1.710", "F 2.263 0.679 -2.226", "F -0.187 -0.498 -1.920", "N 1.943 -1.378 -0.059", "O -0.260 -1.252 1.664", "O 0.222 -0.138 2.445", "O 0.521 1.667 0.500", "O -1.962 1.915 -0.587", "O -2.657 -0.484 0.514", "H 0.494 -1.423 1.033", "H 2.563 -0.714 0.416", "H -1.800 -0.800 0.889", "H 0.302 0.594 1.764", "H 0.873 2.527 0.776", "H -0.364 1.859 0.094", "H -2.299 1.060 -0.215", "H -2.513 2.602 -0.183", "H -2.906 -1.153 -0.141", "H 2.404 -2.293 -0.097"], "intermediate 5": ["F -3.534 -0.146 1.704", "Ge -1.792 -0.481 1.336", "F -1.336 0.012 2.974", "F -2.127 -2.210 1.145", "N -1.621 0.732 -0.024", "O 1.503 1.290 0.784", "O 0.540 2.359 0.678", "O 1.907 0.565 -1.799", "O 0.128 -1.007 1.159", "O 0.728 -1.885 -1.200", "H -1.155 0.332 -0.842", "H -2.517 1.130 -0.311", "H 0.707 -0.194 1.177", "H 2.815 0.582 -2.145", "H 1.388 1.092 -2.428", "H 1.740 1.102 -0.165", "H 0.351 -1.448 0.268", "H -0.307 1.871 0.450", "H 1.372 -2.609 -1.239", "H 1.208 -1.087 -1.523"], "saddle 5": ["F -1.243 1.576 1.458", "Ge 0.054 0.288 1.410", "F 1.248 1.550 1.040", "F 0.247 0.182 3.170", "N -1.088 -0.979 0.720", "O -0.490 -0.546 -1.845", "O 0.135 0.654 -1.349", "O 1.550 -1.013 1.159", "O 1.758 -2.023 -1.181", "O -1.900 2.372 -1.117", "H -0.849 -1.921 1.038", "H -0.881 -0.892 -0.976", "H 1.007 -1.580 -1.641", "H 2.557 -1.737 -1.650", "H 1.678 -1.410 0.213", "H -2.055 -0.773 0.976", "H -1.826 2.293 -0.145", "H -0.595 1.333 -1.415", "H -1.724 3.306 -1.312", "H 2.418 -0.681 1.447"], "intermediate 6": ["F -0.016 -1.282 -0.924", "Ge 0.320 -1.202 0.858", "F 0.812 -0.732 2.544", "F 1.274 -2.731 0.875", "N -1.399 -1.734 1.361", "O -0.552 0.822 0.781", "O -1.887 0.815 1.324", "O -0.877 1.720 -1.674", "O 1.915 -0.184 0.318", "O 1.845 1.286 -1.756", "H -1.820 -2.357 0.670", "H -1.404 -2.205 2.268", "H -0.692 1.142 -0.166", "H 0.890 1.491 -1.886", "H -1.238 2.621 -1.725", "H -1.450 1.177 -2.240", "H 2.279 0.357 1.041", "H -1.999 -0.204 1.417", "H 2.118 0.798 -2.549", "H 1.881 0.400 -0.537"], "saddle 6": ["F 0.144 -2.689 1.252", "Ge -0.260 -0.913 1.200", "F -1.634 -1.068 2.376", "F 0.935 -0.643 2.570", "N -1.214 -1.032 -0.431", "O -0.018 1.763 2.227", "O -0.411 1.005 1.062", "O 1.571 -0.721 0.076", "O 0.096 0.117 -2.376", "O 0.494 2.103 -1.047", "H -1.415 -2.016 -0.624", "H -2.118 -0.564 -0.326", "H 0.642 1.172 2.647", "H -0.500 -0.389 -1.667", "H 1.494 -0.799 -0.891", "H -0.084 2.847 -1.291", "H -0.429 0.228 -3.184", "H 0.148 1.726 -0.149", "H 0.310 1.240 -1.767", "H 2.247 -1.367 0.344"], "intermediate 7": ["F 0.776 -1.655 2.023", "Ge 0.502 -0.174 0.968", "F -1.269 -0.622 0.845", "F 2.277 0.258 1.138", "N 0.095 0.823 2.687", "O 1.828 -0.758 -1.467", "O 0.843 -1.315 -0.573", "O 0.170 1.349 -0.049", "O -1.029 -1.408 -2.215", "O -1.415 1.047 -2.133", "H 0.956 1.062 3.189", "H -0.484 0.261 3.318", "H 2.653 -1.157 -1.139", "H -0.265 -1.454 -1.481", "H 1.000 1.793 -0.281", "H -0.405 1.697 2.498", "H -1.294 -0.376 -2.229", "H -1.793 -1.914 -1.887", "H -2.314 1.308 -1.878", "H -0.833 1.235 -1.333"], "intermediate 8": ["F -2.361 -1.569 0.637", "Ge -1.216 -0.374 -0.099", "F -0.983 0.487 1.509", "F -2.560 0.791 -0.493", "N -1.512 -1.202 -1.913", "O 2.737 -0.338 -0.025", "O 2.332 1.044 0.045", "O 1.440 1.187 2.524", "O -0.046 0.986 -1.014", "O 0.299 -1.400 0.112", "H -0.862 -0.828 -2.613", "H -1.369 -2.216 -1.873", "H 0.519 0.967 2.263", "H -2.464 -1.033 -2.254", "H 0.886 1.100 -0.631", "H 0.262 -1.894 0.946", "H -0.460 1.864 -1.067", "H 2.111 1.172 1.019", "H 1.855 -0.815 0.006", "H 1.391 2.070 2.920"], "saddle 7": ["F -1.465 0.688 2.769", "Ge -0.113 1.033 1.587", "F -1.420 1.416 0.403", "F 0.561 2.163 2.802", "N 0.503 -0.735 1.585", "O 0.575 -1.748 -0.736", "O -0.679 -2.354 -1.088", "O 1.056 1.696 0.306", "O -2.312 -0.309 -1.522", "O 1.029 0.322 -1.889", "H 1.501 -0.752 1.822", "H 0.014 -1.302 2.284", "H 0.476 -1.341 0.312", "H -1.289 -1.573 -1.256", "H 1.941 1.853 0.670", "H 1.098 0.934 -1.076", "H -2.138 0.089 -2.389", "H -2.037 0.370 -0.873", "H 0.791 -0.752 -1.401", "H 1.905 0.303 -2.310"]}, "notes_on_the_results": {"doubts": ["For saddle 6: a further imaginary mode of 102i cm⁻¹ remained, though it was pushed along that mode and relaxed again."]}, "run_times": ["search by a learned potential (OrbMol-v2) plus a model of solvation, 3 runs (13 to 20 atoms): 121 to 1,093 s each on 16 vCPUs (AMD EPYC, Intel Xeon).", "convergence of saddles, with the descents to their ends, by B3LYP-D4 in C-PCM water, in PySCF, 16 runs (20 atoms): 225 to 1,051 s each on 8 vCPUs (AMD EPYC, Intel Xeon).", "relaxation of the lowest candidates by B3LYP-D4 in C-PCM water, in PySCF, 11 runs (20 atoms): 47 to 462 s each on 8 vCPUs (AMD EPYC, Intel Xeon).", "vibrations by B3LYP-D4 in C-PCM water, in PySCF, 19 runs (20 atoms): 285 to 500 s each on 16 vCPUs (AMD EPYC, Intel Xeon).", "def2-TZVPD single points in PySCF, in four functionals in SMD water, and in ωB97M-V also in C-PCM and a vacuum, 27 runs (4 to 20 atoms): 14 to 872 s each on 4 vCPUs (AMD EPYC, Intel Xeon).", "search by a learned potential (OrbMol-v2) plus a model of solvation, 4 runs (4 to 7 atoms): 14 to 117 s each on 4 vCPUs (AMD EPYC).", "relaxation of the lowest candidates by B3LYP-D4 in C-PCM water, in PySCF, 5 runs (4 to 13 atoms): 19 to 130 s each on 4 vCPUs (AMD EPYC, Intel Xeon).", "vibrations by B3LYP-D4 in C-PCM water, in PySCF, 5 runs (4 to 13 atoms): 12 to 184 s each on 4 vCPUs (AMD EPYC, Intel Xeon)."]}